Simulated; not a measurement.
{"formula": "Tl2LaCeSe4", "space_group": "P2/m", "property": "magnetic ordering temperature, exchange couplings and magnons", "method": {"name": "r²SCAN linear response, with a classical Monte Carlo", "program": "The DFT code and UppASD 6.0.2", "known_error": "Our tests had too few crystals with such spins to give its error."}, "notes": ["These values belong to the calculated collinear order, which may well not be the real one, and another order would have others.", "The spins are turned slightly, with all the electrons free to relax, and the energy is mapped on E = −Σ J e·e over pairs of unit vectors, so a positive J favours parallel spins.", "The response is on a k-mesh of 128 points, with 92 empty bands and a smearing of 0.05 eV.", "The Curie–Weiss temperature is much rougher than an ordering temperature, and can have the wrong sign where couplings compete.", "With the same couplings, quantum spins S would have mean-field and Curie–Weiss temperatures (S + 1)/S times as large as these classical ones.", "The remaining notes are on the crystal's structure and ground state.", "r²SCAN leaves the 4f electron of trivalent Ce at the Fermi level, which can make an insulator a metal. A partly filled 4f shell has several states in r²SCAN, and a calculation can end in one that is up to 0.1 eV per atom above the lowest.", "r²SCAN+rVV10 can choose the wrong magnetic order, or give one to a crystal that really has none."], "caution": "Some of these results are doubtful; see the notes after them.", "structure": {"cell": {"a": 7.555, "b": 4.362, "c": 8.016, "beta": 108.31}, "sites": [["Tl", "1a", 0, 0, 0], ["Tl", "1e", 0.5, 0.5, 0], ["La", "1f", 0, 0.5, 0.5], ["Ce", "1g", 0.5, 0, 0.5], ["Se", "2m", 0.2406, 0, 0.7144], ["Se", "2n", 0.2646, 0.5, 0.2866]], "relaxed_in": "r²SCAN+rVV10", "starting_structure": "a calculated one from the Alexandria database"}, "values": {"curie_temperature_K": null}, "ground_state": {"method": "r²SCAN+rVV10", "program": "dft", "energy_above_hull_meV_per_atom": 0, "magnetic_order": "ferromagnetic", "kind_of_order_is_decided_in_this_method": false}, "notes_on_the_results": {"notes": ["Because of the f moments of Ce, none of the figures below is given as a value.", "In this calculation it is an insulator, with a gap of 0.22 eV. That is judged on a k-mesh, between whose points so narrow a gap may close. Its spins are Ce 1.00 μB, with what they induce around them. Spin–orbit coupling is left out, and the functional describes the f moments of Ce badly, so what follows may be far from the truth.", "The chief couplings in meV, each with the first atom's number of such neighbours: Ce–Ce +0.60 (2 at 4.36 Å), +0.02 (2 at 7.55 Å), +0.14 (2 at 8.72 Å), 0.00 (4 at 8.72 Å), −0.01 (6 at 9.13 Å).", "All of one atom's couplings add up to: Ce +1.49 meV. The model fades them out between 7 and 14 Å, and each sum is of the faded ones, though the chief couplings are given whole.", "Cooled in UppASD, the model ends in another collinear order, 0.02 meV per spin below this order. That gain is 3.0% of the cooled state's energy. In that state the Ce–Ce pairs at 9.13 Å that are parallel in this order have a mean cosine of −1.00, and the Ce–Ce pairs at 10.11 Å that are parallel in this order have a mean cosine of −1.00.", "In a classical Monte Carlo (UppASD) the cooled state orders at 2.1 K, against 5.9 K in mean field. That state isn't the collinear order that was calculated. In one direction its order has next to no stiffness, since its layers or chains are hardly coupled or since couplings cancel, and a lone layer or chain of such spins never quite orders. So the Monte Carlo's figure is only an estimate: the temperature at which the order spreads across the finite sample that was simulated, or across one of its layers. Whether and where the real crystal orders would depend on its anisotropy and on quantum fluctuations, which are left out. The Curie–Weiss temperature is +5.8 K for these classical spins.", "In our tests this response put near neighbours' couplings up to about 4 meV too far in favour of the order that it started from. With couplings as weak as these, that can decide whether the order is stable, and raise its temperature and its magnons' energies and speeds.", "The remaining notes are on the crystal's structure and ground state.", "The magnetic order is undecided, since the lowest states are too close to rank with confidence.", "The magnetic order is in doubt, since the runs that ranked the orders may have filled the orbitals differently.", "Beside the open 4f shell of trivalent Ce, the gap in r²SCAN+rVV10 usually opens at the 4f levels, and one of this size was typically a third of HSE06's in our tests."]}, "run_times": {"this_property": ["r²SCAN single point (8 atoms, 54 k-points, spin-polarised, light settings): 2.0 min on 4 vCPUs (Intel Xeon).", "r²SCAN single point with exchange couplings (8 atoms, 128 k-points, spin-polarised): 4.7 min on 16 vCPUs (Intel Xeon).", "UppASD, classical Heisenberg Monte Carlo temperature scan with the model's ground state (1 spin and 21 couplings per cell, supercells of some thousands of spins): 50 s on 16 vCPUs (Intel Xeon).", "Together these used 96 vCPU-minutes."]}}